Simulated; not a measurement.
{"formula": "TiTa5C4", "space_group": "C2/m", "property": "relaxed structure and formation energy", "method": {"name": "r²SCAN", "program": "dft", "known_error": "On alloys and other crystals with few anions or none in our tests, it missed measured formation enthalpies by 0.05 eV per atom and volumes by 1.5% on average. Its competing phases and elements may have used any of our builds. Put on one zero, their energies agreed within 0.13 meV per atom in nine of ten, but about one magnetic run in fifty ended in another state."}, "notes": ["A learned potential took the relaxation's first steps, and DFT finished it. No distortion of lower symmetry was looked for, except any that an order of spins or orbitals brings, so the crystal may be unstable against one.", "The values with spin–orbit coupling rest on a further run, with no atom moved. All the others leave it out.", "The hull is built from a list of measured and predicted phases of these elements, in the same method. Most of those were relaxed by a learned potential and then loosely by DFT, which in a few left the potential's cell as it was.", "In our tests the cohesive energies of 22 transition metals missed by 0.4 eV per atom on average, and a compound carries its elements' errors in proportion.", "The states at the Fermi level are averaged over about 0.1 eV.", "A label such as Ta1 counts that element's sites, in the structure's order.", "The formation energy is relative to ω-Ti (lower in r²SCAN than its usual form), bcc Ta and graphite.", "Our list of phases has no other structure of this formula, so none was compared."], "structure": {"cell": {"a": 13.586, "b": 3.095, "c": 6.184, "beta": 103.61}, "sites": [["Ti", "2a", 0, 0, 0], ["Ta", "2c", 0, 0, 0.5], ["Ta", "4i", 0.3342, 0, 0.6731], ["Ta", "4i", 0.3355, 0, 0.1589], ["C", "4i", 0.1653, 0, 0.0838], ["C", "4i", 0.4973, 0, 0.7506]], "relaxed_in": "r²SCAN", "before_relaxation": {"source": "a calculated one from the Alexandria database", "space_group": "C2/m", "cell": {"a": 13.64, "b": 3.11, "c": 6.213, "beta": 103.66}, "sites": [["Ti", "2a", 0, 0, 0], ["Ta", "2c", 0, 0, 0.5], ["Ta", "4i", 0.3342, 0, 0.6733], ["Ta", "4i", 0.3355, 0, 0.1579], ["C", "4i", 0.1654, 0, 0.0844], ["C", "4i", 0.4972, 0, 0.7507]]}}, "values": {"formation_energy_eV_per_atom": -0.705, "energy_above_hull_meV_per_atom": 77, "cohesive_energy_eV_per_atom": 8.2, "band_gap_eV": 0.0, "states_at_fermi_level_per_eV_per_atom": 0.3, "unenhanced_sommerfeld_coefficient_mJ_per_K2_per_mol_of_atoms": 0.7, "density_g_per_cm3": 13.15, "volume_Å3_per_atom": 12.64, "magnetic_order": "none", "formation_energy_with_spin_orbit_eV_per_atom": -0.711, "band_gap_with_spin_orbit_eV": 0.0, "states_at_fermi_level_with_spin_orbit_per_eV_per_atom": 0.3, "dimensions_of_bonding": 3, "is_polar": false, "nearest_neighbours_Å": {"Ta–C": 2.15, "Ti–C": 2.18}, "neighbours": {"Ti": "6 C at 2.18 Å, 10 Ta (4 at 3.06, 4 at 3.07 and 2 at 3.09 Å) and 2 Ti at 3.09 Å [TiC₆ octahedron]", "Ta1": "4 C at 2.20 Å, 2 Ti at 3.09 Å and 10 Ta (2 at 3.09, 4 at 3.10 and 4 at 3.12 Å)", "Ta2": "3 C (1 at 2.15 and 2 at 2.16 Å), 10 Ta at 3.00 to 3.18 Å and 2 Ti at 3.07 Å", "Ta3": "4 C (2 at 2.15, 1 at 2.21 and 1 at 2.25 Å), 10 Ta at 3.00 to 3.18 Å and 2 Ti at 3.06 Å", "C1": "5 Ta (2 at 2.15, 2 at 2.16 and 1 at 2.25 Å) and 1 Ti at 2.18 Å", "C2": "4 Ta (1 at 2.15, 2 at 2.20 and 1 at 2.21 Å) and 2 Ti at 2.18 Å"}, "lowest_mixture_of_other_formulas": [{"formula": "Ta2C", "space_group": "P-3m1", "share_of_atoms": 0.45, "formation_energy_eV_per_atom": -0.698, "structure_is_from": "the Materials Project"}, {"formula": "TiTa2C3", "space_group": "Immm", "share_of_atoms": 0.3, "formation_energy_eV_per_atom": -0.848, "structure_is_from": "Alexandria"}, {"formula": "TiTa2C2", "space_group": "R-3m", "share_of_atoms": 0.25, "formation_energy_eV_per_atom": -0.853, "structure_is_from": "our own calculations"}], "energy_above_that_mixture_meV_per_atom": 77}, "notes_on_the_results": {"notes": ["Through its 6 C, Ti shares edges with 2 Ti and 10 Ta, and corners with 6 Ta. Through its 4 C, Ta1 shares edges with 2 Ti and 2 Ta, and corners with 4 Ti and 8 Ta (Ta–C–Ta 90 to 92°). Through its 3 C, Ta2 shares edges with 2 Ti and 1 Ta, and corners with 9 Ta (Ta–C–Ta 91 to 180°). Through its 4 C, Ta3 shares edges with 2 Ti and 3 Ta, and corners with 1 Ti and 9 Ta (Ta–C–Ta 90 to 180°).", "No lower state came from starting with parallel spins."]}, "run_times": {"relaxation_and_ground_state": ["The learned potential PET-MAD, first guess at the structure, which DFT may not use (10 atoms): 18 s on 4 vCPUs (AMD EPYC).", "r²SCAN single point (10 atoms, 80 k-points, spin-polarised): 4 s on 16 vCPUs (AMD EPYC).", "r²SCAN single point, 4 runs (10 atoms): from 13 s (288 k-points, spin-polarised, light settings) to 30 s (756 k-points) on 4 vCPUs (Intel Xeon), summing to 79 s.", "r²SCAN relaxation (10 atoms, 288 k-points, 5 steps): 22 s on 4 vCPUs (Intel Xeon Platinum 8488C).", "r²SCAN single point with band energies (10 atoms, 405 k-points, bands at 463 k-points): 4 s on one H100 GPU.", "r²SCAN single point with density of states (10 atoms, 200 k-points, 1,600-point k-mesh for the density of states): 11 s on 4 vCPUs (AMD EPYC 9R45).", "r²SCAN+SOC single point with density of states (10 atoms, 200 k-points, 1,600-point k-mesh for the density of states): 4 s on one H100 GPU.", "Together these used 9.7 vCPU-minutes and 7 s of an H100."]}}